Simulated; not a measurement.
{"formula": "K2Sn(OH)6", "space_group": "R-3", "property": "electronic permittivity and Born charges", "method": {"name": "HSE06 perturbation theory, with the ions held, on the structure from r²SCAN", "program": "dft", "known_error": "In our tests of HSE06 on 19 crystals without moments, the electronic permittivity was typically 2% from the measured one, and at worst 35% too low, but no tested crystal was molecular or hydrogen-bonded."}, "notes": ["The indices and the reflectance, at normal incidence, hold well below the gap and above the vibrations, and the polarisability is by Clausius and Mossotti's relation. A single permittivity is a mean over directions, and the single index and the reflectance follow from the mean electronic permittivity. The principal indices are listed lowest first, and the birefringence is their spread.", "Tensors have x along a and y in the plane of a and b, and a Born tensor is that of the atom at its site's listed position, with a row for each direction of the field.", "The structure's stability wasn't tested in HSE06.", "The values leave out spin–orbit coupling.", "The remaining notes are on the crystal's structure and ground state.", "The gap in r²SCAN is typically 20 to 30% too narrow, by our tests."], "structure": {"cell": {"a": 6.553, "c": 12.604}, "sites": [["K", "6c", 0, 0, 0.2884], ["Sn", "3a", 0, 0, 0], ["O", "18f", 0.04, 0.4611, 0.7598], ["H", "18f", 0.0043, 0.562, 0.8038]], "relaxed_in": "r²SCAN", "starting_structure": "a measured one from the Crystallography Open Database"}, "values": {"electronic_permittivity": 2.54, "refractive_index": 1.59, "principal_refractive_indices": [1.584, 1.584, 1.609], "birefringence": 0.026, "reflectance_below_the_gap": 0.052, "electronic_polarisability_Å3_per_formula_unit": 12.6, "electronic_permittivity_tensor": [[2.51, 0, 0], [0, 2.51, 0], [0, 0, 2.59]], "born_charges_e": [{"site": "K", "mean": 1.18}, {"site": "Sn", "mean": 3.72, "tensor": [[3.57, 0.02, 0], [-0.02, 3.57, 0], [0, 0, 4.02]]}, {"site": "O", "mean": -1.53, "tensor": [[-1.47, -0.1, 0.3], [-0.16, -1.47, 0.25], [0.32, 0.19, -1.65]]}, {"site": "H", "mean": 0.52, "tensor": [[0.55, -0.23, -0.26], [-0.16, 0.41, 0.19], [-0.25, 0.25, 0.58]]}]}, "ground_state": {"method": "r²SCAN", "program": "dft", "energy_above_hull_meV_per_atom": 0, "magnetic_order": "none"}, "run_times": {"this_property": ["HSE06 single point (15 atoms, 3×3×3 k-mesh): 7 s on 16 vCPUs (AMD EPYC).", "HSE06 DFPT permittivity and Born charges with their ground state (15 atoms, 3×3×3 k-mesh, further k-points of its own for the field's response): 33 s on 16 vCPUs (AMD EPYC).", "Together these used 11 vCPU-minutes."]}}